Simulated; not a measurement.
{"material": "amorphous SiO₂/largely crystalline HfO₂ with an oxide layer of 50% Mg and 50% Th", "family": "dipole layers between amorphous silica and largely crystalline hafnia", "design": {"dopant": "Th", "codopant": "Mg", "share": 50}, "added_cations_1e14_per_cm2": {"Mg": 3.63, "Th": 3.63}, "method": "Learned potentials made this structure. NEP89 quenched the two films, and PET-MAD relaxed them, and then, with every mass set to 25 u, melted the middle of the stack at 5000 K, held it at 3200 K for 4.5 ps, cooled it to 1400 K in 9 ps and then to 100 K, and relaxed it. r²SCAN at 500 eV (PAW, Γ point, dipole correction) then relaxed it for up to 12 steps, towards 0.12 eV/Å. Atoms tagged 0 stayed where the potentials put them, and those tagged 2 moved as one body. The undoped stacks' and crystalline oxides' values were calculated beforehand in the DFT code, with the same PAW files. A threshold shift is the vacuum step of a blank, which is the same stack with a layer of HfO₂, less this stack's.", "check_against_measurements": "This method missed its check: for six elements, differences between mean shifts were 0.32 V off, where 0.25 was allowed and predicting no change gives 0.44. That supports a large change's direction, and not its size. The other quantities are unchecked. No measured shift was compared for Th.", "limits": "There is no silicon channel, gate metal or fixed charge, and the layer was put at the interface by hand. The potentials have no explicit long-range electrostatics. PET-MAD's energies favour large dipoles more than r²SCAN's do, so it probably exaggerates differences between layers. The slab's free faces can set its gap. The melt's height is fixed by an assumed volume for each oxide, which the added thickness mostly repeats.", "note": "This is one small glass. Its step scatters from glass to glass by 0.6 to 1.2 V, depending on the layer, so only the mean of many is a prediction. A state's shares are as the DFT code divides it among the atoms, and another division would give other shares.", "zero_of_the_shifts": "The blank only adds HfO₂ to HfO₂, which should shift nothing, yet its vacuum step lies 0.26 ± 0.05 V from that of the stack with no layer, for an unknown cause. So the zero of these shifts is unsure by about that much, and those from the blank were mostly more negative than the measured ones.", "threshold_shift_of_all_cells_V": {"mean": -0.279, "standard_error": 0.066, "cells": 128, "mean_from_the_stack_with_no_layer": -0.014}, "r2SCAN": {"vacuum_step_hafnia_less_silica_eV": -0.868, "slab_gap_eV": 4.04, "highest_filled_state_shares": {"O": 0.93, "Si": 0.0, "Hf": 0.04, "Th": 0.02, "Mg": 0.0}, "lowest_empty_state_shares": {"O": 0.45, "Si": 0.01, "Hf": 0.41, "Th": 0.12, "Mg": 0.01}, "threshold_shift_V": 0.094, "largest_force_left_eV_per_angstrom": 0.095, "dopants": {"Mg": {"effective_coordination_number": 4.05, "oxygen_bond_angstrom": 2.0, "share_of_its_oxygens_on_Si": 0.73, "share_of_its_oxygens_on_Hf": 0.2}, "Th": {"effective_coordination_number": 5.65, "oxygen_bond_angstrom": 2.346, "share_of_its_oxygens_on_Si": 0.43, "share_of_its_oxygens_on_Hf": 0.62}}, "Si_O_Si_bridges": 40, "oxygens_on_one_Si": 16, "O_O_bonds": 0}, "structure_from_the_learned_potentials": {"cell_angstrom": [10.5, 10.5, 29.0], "elements": "O O O O O O Si O O O O Si O Si O O O O O O Si Si O O O Si O O Si Si O O Si O O O Si Si O O O Si O Si O Si O O O O O Si Si Si O O Si Si O Si O Si O Si O O O Si O O O Si O O O Hf O O O Hf Hf Hf O O O Hf Hf O O O O O O O O O O O Hf O O Hf O Hf O Hf O O Hf Hf O O Hf O O Hf Hf Hf O O O O O Hf Hf Hf O O O O O O Hf O O O Hf Hf O O Hf Hf O O Th O O O O Th O Mg Mg O Th O Mg Mg O O O Th O O", "tags": "10001101011011010100010001101011110100110100101110011000110110110010001012112222121121221212222111111221211221212112211222212111121221121112221211111111111111111111", "positions_angstrom": [[3.495, 4.753, 14.265], [0.661, 9.747, 8.197], [6.392, 0.08, 5.932], [7.056, 6.276, 7.822], [9.068, 1.839, 12.008], [6.463, 4.58, 9.682], [3.548, 4.322, 8.444], [2.474, 10.441, 12.477], [1.014, 5.761, 5.574], [2.11, 8.845, 10.402], [8.8, 8.396, 15.269], [2.032, 4.522, 5.873], [5.589, 6.276, 11.55], [7.615, 9.058, 9.683], [0.21, 8.219, 6.079], [8.57, 2.295, 9.516], [8.786, 9.761, 6.922], [3.843, 5.299, 9.703], [6.623, 9.384, 8.347], [3.448, 2.837, 9.091], [7.683, 5.137, 8.753], [7.565, 9.305, 14.617], [4.848, 4.446, 7.475], [6.923, 8.059, 5.997], [3.56, 4.6, 5.221], [9.834, 6.904, 9.361], [4.783, 3.847, 11.652], [0.083, 6.417, 7.986], [1.633, 10.079, 9.459], [8.781, 2.547, 7.947], [9.034, 8.302, 9.202], [1.539, 5.676, 12.745], [5.61, 6.519, 16.534], [3.792, 0.753, 15.317], [0.452, 0.403, 5.819], [1.99, 2.555, 12.062], [10.4, 6.648, 6.376], [6.131, 1.59, 6.5], [9.456, 6.458, 12.83], [1.044, 8.152, 12.708], [1.228, 3.154, 5.424], [0.427, 6.694, 12.185], [7.602, 1.926, 7.059], [0.953, 1.858, 6.385], [0.378, 6.792, 10.567], [5.069, 4.354, 5.868], [8.685, 5.811, 9.853], [6.998, 8.137, 10.799], [6.598, 2.024, 11.443], [2.431, 1.623, 6.995], [10.278, 2.245, 7.439], [1.4, 1.13, 11.924], [8.007, 1.522, 10.826], [3.51, 1.493, 8.187], [5.62, 2.829, 5.548], [5.017, 1.381, 7.653], [9.292, 1.228, 13.486], [6.168, 3.256, 12.476], [8.871, 6.285, 5.889], [5.198, 5.075, 10.626], [0.875, 0.626, 10.469], [7.275, 6.494, 6.23], [7.278, 4.389, 12.594], [2.376, 8.842, 12.014], [2.263, 4.556, 7.485], [8.531, 4.134, 7.815], [7.98, 10.49, 10.349], [10.399, 9.663, 6.752], [6.222, 5.468, 5.476], [3.064, 0.186, 8.996], [6.734, 8.307, 13.681], [7.186, 9.444, 6.811], [2.37, 8.992, 15.082], [4.052, 10.166, 23.766], [2.444, 6.08, 18.289], [7.7, 5.503, 18.424], [9.288, 2.519, 21.765], [7.548, 7.726, 23.721], [7.554, 10.168, 23.769], [5.799, 3.767, 23.349], [5.981, 8.363, 19.74], [7.551, 1.108, 22.244], [4.103, 6.598, 20.204], [6.182, 4.235, 18.883], [4.05, 2.473, 23.716], [0.003, 2.538, 16.286], [4.054, 6.353, 22.243], [9.301, 10.489, 21.955], [5.816, 6.894, 18.164], [4.049, 4.916, 23.774], [0.505, 0.388, 16.16], [2.294, 2.513, 21.764], [0.554, 4.913, 23.779], [9.296, 7.767, 21.763], [5.803, 10.49, 21.952], [7.577, 6.615, 20.046], [7.729, 9.142, 20.167], [9.3, 6.718, 17.91], [2.323, 7.832, 19.558], [6.137, 9.887, 18.375], [0.494, 6.48, 19.947], [5.804, 9.018, 23.341], [5.797, 2.516, 21.761], [0.7, 10.21, 18.134], [7.549, 4.918, 23.778], [0.482, 5.417, 18.074], [9.755, 4.421, 16.539], [0.544, 2.471, 23.719], [9.298, 3.768, 23.353], [5.596, 2.31, 19.422], [5.803, 5.237, 21.959], [4.025, 8.963, 19.382], [7.551, 6.356, 22.249], [0.669, 9.066, 19.902], [2.031, 8.796, 17.757], [2.305, 9.015, 23.342], [0.555, 6.35, 22.246], [2.311, 2.219, 19.551], [9.366, 9.408, 18.08], [2.31, 7.762, 21.757], [7.544, 2.474, 23.722], [4.058, 7.724, 23.714], [9.302, 5.241, 21.966], [4.282, 5.318, 18.746], [4.051, 1.104, 22.241], [9.293, 2.426, 19.572], [9.139, 4.339, 19.156], [6.789, 10.033, 15.842], [2.421, 0.932, 18.075], [0.56, 7.721, 23.713], [5.138, 1.877, 17.527], [2.303, 5.235, 21.956], [9.302, 9.019, 23.346], [3.649, 8.074, 12.577], [1.835, 2.506, 15.395], [0.552, 10.162, 23.772], [9.345, 8.102, 19.644], [1.91, 0.355, 14.764], [4.064, 1.218, 20.156], [2.299, 10.487, 21.953], [0.55, 1.103, 22.246], [2.3, 3.766, 23.349], [0.482, 1.316, 20.032], [5.804, 7.765, 21.757], [2.731, 6.853, 14.694], [5.576, 2.706, 13.879], [8.343, 10.474, 13.726], [0.391, 0.759, 13.234], [1.055, 3.44, 18.344], [4.313, 9.988, 17.18], [7.119, 5.95, 16.289], [5.587, 8.098, 12.169], [2.847, 4.184, 12.481], [7.488, 1.662, 19.946], [4.189, 2.995, 15.53], [4.752, 7.673, 15.853], [7.647, 6.163, 11.8], [7.831, 10.432, 17.465], [4.623, 5.2, 16.684], [3.774, 3.606, 19.471], [0.897, 6.317, 16.022], [9.247, 6.344, 15.23], [9.351, 2.282, 14.693], [9.299, 1.624, 17.744]]}, "structure_after_r2SCAN": {"cell_angstrom": [10.5, 10.5, 29.0], "elements": "O O O O O O Si O O O O Si O Si O O O O O O Si Si O O O Si O O Si Si O O Si O O O Si Si O O O Si O Si O Si O O O O O Si Si Si O O Si Si O Si O Si O Si O O O Si O O O Si O O O Hf O O O Hf Hf Hf O O O Hf Hf O O O O O O O O O O O Hf O O Hf O Hf O Hf O O Hf Hf O O Hf O O Hf Hf Hf O O O O O Hf Hf Hf O O O O O O Hf O O O Hf Hf O O Hf Hf O O Th O O O O Th O Mg Mg O Th O Mg Mg O O O Th O O", "tags": "10001101011011010100010001101011110100110100101110011000110110110010001012112222121121221212222111111221211221212112211222212111121221121112221211111111111111111111", "positions_angstrom": [[3.508, 4.348, 14.217], [0.661, 9.747, 8.197], [6.392, 0.08, 5.932], [7.056, 6.276, 7.822], [9.125, 1.574, 12.028], [6.473, 4.48, 9.618], [3.548, 4.322, 8.444], [2.582, 10.223, 12.42], [1.014, 5.761, 5.574], [2.195, 8.719, 10.299], [8.999, 7.889, 15.181], [2.032, 4.522, 5.873], [5.678, 6.152, 11.521], [7.621, 9.028, 9.65], [0.21, 8.219, 6.079], [8.682, 2.288, 9.526], [8.786, 9.761, 6.922], [3.866, 5.261, 9.726], [6.623, 9.384, 8.347], [3.448, 2.837, 9.091], [7.683, 5.137, 8.753], [7.793, 8.733, 14.446], [4.848, 4.446, 7.475], [6.923, 8.059, 5.997], [3.56, 4.6, 5.221], [9.831, 6.855, 9.364], [4.861, 3.74, 11.625], [0.083, 6.417, 7.986], [1.67, 9.996, 9.433], [8.781, 2.547, 7.947], [9.041, 8.256, 9.206], [1.672, 5.51, 12.63], [5.843, 5.912, 16.37], [3.962, 0.314, 15.125], [0.452, 0.403, 5.819], [2.025, 2.325, 12.121], [10.4, 6.648, 6.376], [6.131, 1.59, 6.5], [9.596, 6.222, 12.766], [1.127, 7.995, 12.623], [1.228, 3.154, 5.424], [0.534, 6.529, 12.109], [7.602, 1.926, 7.059], [0.953, 1.858, 6.385], [0.44, 6.687, 10.505], [5.069, 4.354, 5.868], [8.676, 5.79, 9.859], [6.929, 8.169, 10.752], [6.698, 1.99, 11.352], [2.431, 1.623, 6.995], [10.278, 2.245, 7.439], [1.453, 0.901, 11.938], [8.1, 1.452, 10.78], [3.51, 1.493, 8.187], [5.62, 2.829, 5.548], [5.017, 1.381, 7.653], [9.345, 0.784, 13.414], [6.254, 3.149, 12.444], [8.871, 6.285, 5.889], [5.25, 4.976, 10.594], [0.894, 0.466, 10.488], [7.275, 6.494, 6.23], [7.331, 4.297, 12.675], [2.465, 8.636, 11.907], [2.263, 4.556, 7.485], [8.531, 4.134, 7.815], [8.063, 10.453, 10.247], [10.399, 9.663, 6.752], [6.222, 5.468, 5.476], [3.064, 0.186, 8.996], [7.027, 7.685, 13.474], [7.186, 9.444, 6.811], [2.655, 8.599, 15.067], [4.257, 9.452, 23.568], [2.676, 5.373, 18.07], [7.941, 4.814, 18.245], [9.494, 1.806, 21.567], [7.754, 7.012, 23.523], [7.76, 9.455, 23.571], [6.005, 3.053, 23.151], [6.173, 7.712, 19.55], [7.756, 0.395, 22.046], [4.311, 5.914, 20.013], [6.398, 3.565, 18.717], [4.255, 1.76, 23.518], [0.076, 1.953, 16.213], [4.26, 5.64, 22.045], [9.507, 9.776, 21.757], [6.038, 6.249, 17.989], [4.254, 4.203, 23.576], [0.615, -0.157, 16.06], [2.5, 1.799, 21.566], [0.76, 4.199, 23.58], [9.502, 7.053, 21.565], [6.009, 9.777, 21.754], [7.786, 5.924, 19.86], [7.918, 8.461, 20.033], [9.496, 6.101, 17.767], [2.55, 7.139, 19.358], [6.374, 9.201, 18.161], [0.73, 5.778, 19.765], [6.009, 8.305, 23.143], [6.002, 1.803, 21.563], [0.935, 9.48, 17.958], [7.755, 4.204, 23.58], [0.686, 4.781, 17.908], [9.859, 3.855, 16.452], [0.75, 1.757, 23.521], [9.504, 3.054, 23.155], [5.811, 1.638, 19.223], [6.008, 4.524, 21.761], [4.222, 8.301, 19.17], [7.757, 5.643, 22.051], [0.895, 8.37, 19.727], [2.198, 8.036, 17.554], [2.51, 8.302, 23.143], [0.76, 5.637, 22.048], [2.514, 1.513, 19.344], [9.557, 8.809, 17.947], [2.516, 7.049, 21.559], [7.749, 1.761, 23.523], [4.264, 7.01, 23.516], [9.508, 4.527, 21.768], [4.515, 4.649, 18.563], [4.256, 0.391, 22.043], [9.479, 1.753, 19.406], [9.344, 3.677, 19.048], [6.921, 9.449, 15.61], [2.633, 0.233, 17.863], [0.765, 7.008, 23.515], [5.359, 1.21, 17.339], [2.508, 4.521, 21.758], [9.508, 8.306, 23.148], [3.721, 7.86, 12.476], [1.918, 1.968, 15.288], [0.758, 9.448, 23.574], [9.529, 7.453, 19.472], [2.045, -0.084, 14.672], [4.267, 0.552, 19.956], [2.505, 9.773, 21.754], [0.756, 0.389, 22.048], [2.506, 3.053, 23.151], [0.676, 0.62, 19.811], [6.009, 7.052, 21.559], [2.868, 6.445, 14.647], [5.685, 2.442, 13.781], [8.491, 9.937, 13.532], [0.46, 0.399, 13.193], [1.186, 2.749, 18.139], [4.574, 9.422, 16.924], [7.336, 5.346, 16.098], [5.62, 7.956, 12.119], [2.908, 3.953, 12.385], [7.682, 0.972, 19.79], [4.257, 2.517, 15.4], [4.987, 7.069, 15.684], [7.639, 6.172, 12.046], [8.038, 9.83, 17.258], [4.88, 4.588, 16.517], [3.939, 2.912, 19.16], [1.034, 5.762, 15.875], [9.414, 5.777, 15.107], [9.33, 1.75, 14.684], [9.295, 1.051, 17.562]]}, "run_times": ["melt and quench of 2 cells with the learned potential PET-MAD, 64 runs (164 atoms): 2,047 to 6,307 s each on 4 vCPUs (AMD EPYC, Intel Xeon).", "r²SCAN relaxation, 128 runs (164 atoms): 174 to 1,179 s each on 16 vCPUs (AMD EPYC, Intel Xeon).", "HSE06 single point, 4 runs (164 atoms): 700 to 747 s each on 16 vCPUs (AMD EPYC)."]}